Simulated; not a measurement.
{"title": "A matched pair for the selective deposition of Al: AlHMe₂, with aniline as the inhibitor, on Cu(111) and on SiOCH", "precursor": "AlHMe₂ [hydridodimethylaluminium]", "inhibitor": "aniline", "co-reactant": "H₂ [hydrogen]", "series": ["Selective deposition: each precursor, after aniline, on two surfaces. The first is bare Cu(111), and the second is methylated amorphous SiO₂ (a model of SiOCH), with 2.8 Si–CH₃ and 1.4 OH per nm²"], "method": "Plane-wave PAW DFT, on periodic slabs. Learned potentials quenched any glass and proposed the poses and paths, and r²SCAN+rVV10 refined the lowest, so it gives the structures, bond lengths and charges. The other functionals' energies are single points on those structures, with hybrids only where the slab has a gap. A lower pose or path may exist, and only a few sorts of first reaction were searched. On a layer those were up to three sorts at what is left of the surface, and one attack on the inhibitor.", "known_errors": "Such calculations failed our test of whether they predict a measured selectivity. A kinetic rule, which we fixed beforehand, turned their energies into a call of growth on one surface, on the other, or with no selectivity. It was right for 22 of 50 published cases (44%), where always saying “no selectivity” is right for 25. Of the 25 selective cases it got 6 and had 3 backwards, and it called 9 of the other 25 selective. Where all the functionals agreed it was right for 19 of 38. On 24 further cases it got 11, as does that same guess. This tests the slabs, the energies and that rule together, and says nothing of any one energy's accuracy. The simpler comparisons of rates that are given here weren't tested themselves, and neither they nor the methods' agreement should be read as a forecast of whether or where a film grows. Each surface is one small, ideal patch, which is taken to stay as it is. A rate is that of the most reactive site that was found, however scarce, so a face with few such sites can seem as reactive as one with many. Steps, grain boundaries, dirt, later reactions, the precursor's decomposition in the gas and the growth of nuclei are left out, so a ratio of first steps' rates isn't a film's selectivity. This method's transition states missed our check against measurements: r²SCAN+rVV10 put 18 of 19, mostly of small molecules on silicon and metals, lower against the gas than experiments do, and was off by 0.38 eV on average (76% of their mean size, or 3.7 decades in a rate at 250 °C), and rev-vdW-DF2 by 0.30 eV (59%). A second check judged r²SCAN+rVV10's mean errors by pass marks that we fixed beforehand. Its measurements are mostly of small molecules, and its desorptions mostly of weakly bound ones, near 200 K. The 55 free-energy barriers to desorption from metals were 22% off, mostly too high, which passes, but is no better than guessing one value for all (rev-vdW-DF2 was 30% off, mostly too low, and misses). Without Au and Ag r²SCAN+rVV10's error is 32%, which would miss. The 31 on bare oxides and graphite were 18% off, which passes (rev-vdW-DF2 was 29% off, and misses). The 20 prefactors of desorption were 1.5 decades off, mostly too high, which only just passes, but is no better than guessing one value for all. The 16 free-energy barriers to a first reaction on metals were 26% off, mostly too low, which misses (rev-vdW-DF2 was 26% off, mostly too low, and misses). The 14 free-energy barriers to a layer's decomposition on metals were 51% off, mostly too high, which misses, and is no better than guessing one value for all (rev-vdW-DF2 was 50% off, and misses). The worst was four times too high, in a perfect layer that left its fragments no free site, and 3 more layers gave no value. The 10 chances that a precursor reacts at a collision were 4.2 decades off, too high in 8, which misses, and is no better than guessing one value for all (rev-vdW-DF2 was 4.0 decades off, too high in 8, and misses). About half of those references are our estimates from the dose that saturates a face, whereas the calculation is for its best site. The 12 chances that H₂ or CH₄ reacts at a collision with a metal were 1.6 decades off, too high in 12, which passes (rev-vdW-DF2 was 1.0 decades off, too high in 10, and passes). The 43 full layers' densities were 27% off, which misses. On metals the outcome was right for 42 of 43 molecules that react on heating, and 18 of 27 that leave whole, which misses. Another 5 of its slowest cases hadn't ended. No rate was checked for a precursor of Mo, Ru or Hf, on a native oxide, or for any precursor on a layer. The SiOCH slab may not be in its lowest form. ", "definitions": "Energies are electronic ones, in eV, with no zero-point term. A binding energy, a top and a reaction energy count from the surface and the molecule apart, and are negative where they lie lower. A reaction's top is its highest saddle, or what stands in for one, and its products may lie higher still. Its barrier is that top above the whole molecule's bound state, as it's given. No barrier was searched between that state and the gas or a path's start, so the desorption barrier is taken as the binding's size. A reaction's values are those of the site where its path was followed, and its product may lie lower at another. A table of the fastest reaction's rates takes each method's own fastest at each temperature. But on a layer each reaction's way in from the gas was followed too, and gives the top where it's the harder step. A layer's loss counts from the intact layer, with any co-reactant apart. It's that of one of the better-held molecules, so a weaker one may go sooner, and the last ones later. A method that has no value for it is given r²SCAN+rVV10's in the fates. Those and the uptakes are a freshly dosed layer's, before any co-reactant. A star marks what is bound to the surface, and ·H a molecule or ligand that has taken up a hydrogen.", "rates": {"about": "Rates are by transition-state theory, from each named method's energies on r²SCAN+rVV10's structures, with a value for each temperature. The spread is the range of the methods' logarithms. rev-vdW-DF2 and optB88-vdW are close kin, so their agreement shows little. Gases are ideal, with their translation, rigid rotation, symmetry number and spin. Calculated vibrations are r²SCAN+rVV10's harmonic ones, of the whole molecule and of the surface's light atoms that it engages. A small imaginary one counts as real, and any under 50 cm⁻¹ is raised to that. Vibrations from the clean face are r²SCAN+rVV10's harmonic ones for the same sort of state without the inhibitor, so they leave out any entropy that crowding takes. Estimated vibrations come from a rule of ours, which turns a gas's rigid motions into soft vibrations and is fitted to calculated ones, so their prefactors are only typical ones. On 919 calculated states, most of them outside that fit, it misses the free energy's thermal part by 12% on average (about 13-fold in a rate at 280 °C), and by far more with bulky ligands, so it's shifted to match a like calculated state where there is one. Every site is taken to cover 0.2 nm², to match the calculated one, to ignore its neighbours and to trap each molecule that strikes it while it's empty. Desorption follows from that by detailed balance. “At once” marks a constant over kT/h, about 10¹³ s⁻¹, where this theory fails and no spread is given. A reaction's rate is how fast an unreacted site is converted for good, if that were its only reaction. A product can fall back until its by-product leaves, or until a further step uses it up, which is assumed to take a second. Only the time that a site spends unreacted is counted, so a rate can exceed that step's. A reaction with no barrier, whose product lies below the bound molecule, is taken straight from the gas, with no wait as that molecule, so its rate is an upper limit. A layer's group that leaves as a molecule counts as lost only once it's in the gas. An H atom that splits off an arriving molecule on a metal is assumed not to return. The rate includes the wait for a molecule, so it can't exceed the collisions, and methods that all reach that limit may still differ on the barrier. Tunnelling, other conformers and a weakly bound molecule's free gliding are left out, so the spread isn't the whole error. These are single steps on an ideal face, and not rates of growth.", "celsius": [150, 250, 350], "pressures_Pa": {"precursor": 10, "inhibitor": 100, "co-reactant": 100}}, "surfaces": {"Cu(111)": {"is": "bare Cu(111)", "work_function_eV": {"r²SCAN+rVV10": 4.93}}, "SiOCH": {"is": "methylated amorphous SiO₂ (a model of SiOCH), with 2.8 Si–CH₃ and 1.4 OH per nm²", "note": "This is one patch of 1.5 nm² of one glass, whose sites differ from each other and from other patches'. It has strained small rings, and hollows about 5 Å deep. Its methyls are all on top, where a real low-k film also has them inside, and often pores.", "slab's_band_edges_from_the_vacuum_eV": {"r²SCAN+rVV10": {"highest_filled": -7.73, "lowest_empty": -1.43}, "HSE06-D3(BJ)": {"highest_filled": -8.57, "lowest_empty": -1.24}}}}, "precursor_on_the_clean_surfaces": {"Cu(111)": {"cell": "0.88 nm², 64 atoms before the gas, 4×4 k-points and 510 eV", "whole_molecule": {"held_by": "3 bonds between its Al and the face's Cu and 1 bond between its H and the face's Cu", "shortest_distances_Å": {"its Al to the face's Cu": 2.5, "its H to the face's Cu": 1.59}, "its_most_stretched_bond": "Al–H, by 15%", "bader_charge_of_the_bound_molecule_e": 0.22, "binding_energy_eV": {"r²SCAN+rVV10": -1.75, "rev-vdW-DF2": -1.38, "optB88-vdW": -1.37, "spread": "0.38 eV (22%)"}, "vibrations": "calculated", "desorption": {"log10_prefactor_per_second_at_250_C": 16.7, "log10_rate_constant_per_second": {"r²SCAN+rVV10": [-3.2, 0.7, 3.2], "rev-vdW-DF2": [1.2, 4.2, 6.2], "optB88-vdW": [1.3, 4.2, 6.2], "spread": [4.5, 3.5, 3.0]}}}, "fastest_reaction_by_r²SCAN+rVV10_at_250_C": {"equation": "AlHMe₂ → AlMe₂* + H*", "doubts": ["Some of these results are doubtful; see the notes after them."], "sort": "scission of its Al–H bond", "bader_charge_of_the_gas's_atoms_at_its_end_e": 0.32, "reaction_energy_eV": {"r²SCAN+rVV10": -1.87, "rev-vdW-DF2": -1.48, "optB88-vdW": -1.44, "spread": "0.43 eV (23%)"}, "vibrations": "calculated", "notes_on_the_results": {"doubts": ["No barrier was found on the path to its product, so its rate is an upper limit."]}}, "other_reactions": [{"equation": "AlHMe₂ → AlHMe* + Me*", "r²SCAN+rVV10": {"reaction_energy_eV": -1.53}, "notes_on_the_results": {"doubts": ["At 250 °C its product mostly falls back."]}}]}, "SiOCH": {"cell": "1.45 nm², 109 atoms before the gas, 1×1 k-points and 540 eV", "whole_molecule": {"held_by": "1 bond between its Al and the face's O and 1 dihydrogen bond between its H and the face's H", "shortest_distances_Å": {"its Al to the face's O": 2.02, "its H to the face's H": 1.65}, "bader_charge_of_the_bound_molecule_e": 0.06, "binding_energy_eV": {"r²SCAN+rVV10": -1.13, "rev-vdW-DF2": -1.01, "optB88-vdW": -1.14, "HSE06-D3(BJ)": -1.16, "ωB97M-V": -1.11, "spread": "0.15 eV (13%)"}, "vibrations": "calculated", "desorption": {"log10_prefactor_per_second_at_250_C": 17.7, "log10_rate_constant_per_second": {"r²SCAN+rVV10": [5.5, 7.9, 9.4], "rev-vdW-DF2": [7.0, 9.1, 10.5], "optB88-vdW": [5.4, 7.8, 9.4], "HSE06-D3(BJ)": [5.2, 7.6, 9.2], "ωB97M-V": [5.8, 8.1, 9.6], "spread": [1.8, 1.3]}}}, "fastest_reaction_by_r²SCAN+rVV10_at_250_C": {"equation": "O–H* + AlHMe₂ → O–AlMe₂* + H₂", "sort": "exchange of its H with the face's O–H", "lengths_at_its_top_Å": {"O–H, parting": 1.13, "Al–H, parting": 1.73, "H–H, forming": 1.19, "Al–O, forming": 1.93}, "reaction_energy_with_the_by_product_in_the_gas_eV": {"r²SCAN+rVV10": -1.9, "rev-vdW-DF2": -1.84, "optB88-vdW": -2.01, "HSE06-D3(BJ)": -1.87, "ωB97M-V": -1.87, "spread": "0.17 eV (9%)"}, "desorption_barrier_of_the_by_product_eV": {"r²SCAN+rVV10": 0.1, "rev-vdW-DF2": 0.06, "optB88-vdW": 0.07, "HSE06-D3(BJ)": 0.11, "ωB97M-V": 0.1, "spread": "0.05 eV (50%)"}, "vibrations": "calculated", "log10_prefactor_per_second_at_250_C": 12.8}, "other_reactions": [{"equation": "O–H* + AlHMe₂ → O–AlHMe* + CH₄", "r²SCAN+rVV10": {"reaction_energy_with_the_by_product_in_the_gas_eV": -2.08}}]}}, "inhibitor_on_the_clean_surfaces": {"Cu(111)": {"cell": "0.88 nm², 64 atoms before the gas, 4×4 k-points and 510 eV", "whole_molecule": {"held_by": "1 bond between its N and the face's Cu", "shortest_distances_Å": {"its N to the face's Cu": 2.21}, "bader_charge_of_the_bound_molecule_e": 0.06, "binding_energy_eV": {"r²SCAN+rVV10": -1.18, "rev-vdW-DF2": -0.86, "optB88-vdW": -0.96, "spread": "0.32 eV (27%)"}, "vibrations": "calculated", "desorption": {"log10_prefactor_per_second_at_250_C": 17.2, "log10_rate_constant_per_second": {"r²SCAN+rVV10": [4.3, 6.8, 8.4], "rev-vdW-DF2": [8.1, 9.8, 11.0], "optB88-vdW": [6.9, 8.9, 10.2], "spread": [3.8, 3.0, 2.6]}}}, "fastest_reaction_by_r²SCAN+rVV10_at_250_C": {"equation": "aniline → NHPh* + H*, by N–H scission", "doubts": ["Some of these results are doubtful; see the notes after them."], "sort": "scission of its N–H bond", "lengths_at_its_top_Å": {"N–H, parting": 1.62}, "bader_charge_of_the_gas's_atoms_at_its_end_e": -0.78, "vibrations": "calculated", "log10_prefactor_per_second_at_250_C": 12.5, "notes_on_the_results": {"doubts": ["By r²SCAN+rVV10 at 250 °C its H could return within a second, so its rate holds only if that H is carried off.", "Its reaction energy is that of a lower form of the product, to which no way was calculated."]}}, "other_reactions": [{"equation": "aniline → C₆H₆N* + H*, by C–H scission"}]}, "SiOCH": {"cell": "1.45 nm², 109 atoms before the gas, 1×1 k-points and 540 eV", "whole_molecule": {"held_by": "1 hydrogen bond between its N and the face's H and 1 hydrogen bond between its H and the face's O", "shortest_distances_Å": {"its N to the face's H": 1.87, "its H to the face's O": 2.24}, "bader_charge_of_the_bound_molecule_e": 0.06, "binding_energy_eV": {"r²SCAN+rVV10": -0.93, "rev-vdW-DF2": -0.91, "optB88-vdW": -1.13, "HSE06-D3(BJ)": -1.05, "ωB97M-V": -0.98, "spread": "0.22 eV (24%)"}, "vibrations": "calculated", "desorption": {"log10_prefactor_per_second_at_250_C": 17.6, "log10_rate_constant_per_second": {"r²SCAN+rVV10": [7.8, 9.7, 10.9], "rev-vdW-DF2": [8.1, 9.9, 11.1], "optB88-vdW": [5.4, 7.8, 9.3], "HSE06-D3(BJ)": [6.3, 8.5, 9.9], "ωB97M-V": [7.2, 9.2, 10.5], "spread": [2.7, 1.8]}}}, "fastest_reaction_by_r²SCAN+rVV10_at_250_C": {"equation": "aniline → NHPh* + H*, by N–H scission, opening one of the face's Si–O bonds", "doubts": ["Some of these results are doubtful; see the notes after them."], "sort": "scission of its N–H bond", "lengths_at_its_top_Å": {"N–H, parting": 1.48, "O–Si, parting": 1.95, "H–O, forming": 1.08, "N–Si, forming": 1.84}, "bader_charge_of_the_gas's_atoms_at_its_end_e": -0.11, "vibrations": "calculated", "log10_prefactor_per_second_at_250_C": 12.2, "notes_on_the_results": {"doubts": ["By r²SCAN+rVV10 at 250 °C its product mostly falls back, so its rate rests on the assumed further step, and would be higher if that is quicker."]}}, "other_reactions": [{"equation": "OH* + aniline → NHPh* + H₂O", "r²SCAN+rVV10": {"reaction_energy_with_the_by_product_in_the_gas_eV": 0.24}}]}}, "inhibitor_layers": {"Cu(111)": {"form": "a layer of C₆H₆N from aniline, held by N–Cu bonds (aniline → C₆H₆N* + ½ H₂)", "height_Å": 6.4, "bonds_to_the_face": {"N–Cu": {"for_each_molecule": 2.0, "mean_Å": 2.04}}, "share_of_the_face_hidden_from_above": 1.0, "widest_opening_from_above_Å": 0.1, "widest_opening_with_one_missing_Å": 1.8, "energy_of_adding_the_first_eV": {"r²SCAN+rVV10": -0.46, "rev-vdW-DF2": -0.1, "optB88-vdW": -0.18, "spread": "0.36 eV (78%)"}, "notes_on_the_results": {"doubts": ["At 200 °C, with the inhibitor at 100 Pa and what it gives off at 0.1 Pa, this layer's free energy is about 1.2 eV a cell above that of the clean face, by r²SCAN+rVV10 and a lone molecule's thermal terms. So it would fill only with more of the inhibitor, or less of that gas."]}}, "SiOCH": {"form": "a layer of C₆H₆N and H from aniline, held by N–Si bonds, in which each molecule has opened one of the face's own bonds (aniline → C₆H₆N* + H*)", "doubts": ["Some of these results are doubtful; see the notes after them."], "height_Å": 5.3, "bonds_to_the_face": {"N–Si": {"for_each_molecule": 1.0, "mean_Å": 1.73}}, "hydrogen_bonds": {"the face's O–H to its N": {"for_each_molecule": 0.2, "mean_Å": 1.81}}, "share_of_the_face_hidden_from_above": 0.88, "widest_opening_from_above_Å": 2.2, "widest_opening_with_one_missing_Å": 3.1, "face's_protons_left_in_the_cell": {"O–H": 8}, "energy_of_adding_the_first_eV": {"r²SCAN+rVV10": -0.95, "rev-vdW-DF2": -0.88, "optB88-vdW": -1.04, "HSE06-D3(BJ)": -1.04, "ωB97M-V": -0.98, "spread": "0.16 eV (17%)"}, "notes_on_the_results": {"doubts": ["By r²SCAN+rVV10 this form wouldn't be taken up in 100 s at 100 Pa and then stay for a second, between 100 and 300 °C, so the layer may not form.", "Its first molecule's energy is -0.95 eV in r²SCAN+rVV10, where the separate calculation of its reactions on the clean face gave -0.54, at another site or in another pose or cell.", "The layer with a hole lies 0.5 eV above the best packing of as many molecules, and one of its face's atoms is 3.3 Å from its place on the clean face. So the hole may be more reactive than a site that was never filled."]}}}, "precursor_on_a_full_layer": {"Cu(111)": {"note": "These take the layer as given, though r²SCAN+rVV10 doesn't show it to stay at 350 °C.", "whole_molecule": {"held_by": "no bond or hydrogen bond, going by distances", "shortest_distances_Å": {"its Al to an inhibitor's C": 2.59}, "height_of_its_Al_above_the_undisturbed_layer's_highest_heavy_atom_Å": 2.3, "bader_charge_of_the_bound_molecule_e": 0.0, "binding_energy_eV": {"r²SCAN+rVV10": -0.43, "rev-vdW-DF2": -0.36, "optB88-vdW": -0.47, "spread": "0.11 eV (26%)"}, "vibrations": "estimated", "desorption": {"log10_prefactor_per_second_at_250_C": 15.8, "log10_rate_constant_per_second": {"r²SCAN+rVV10": [12.0, 12.8, "at once"], "rev-vdW-DF2": [12.9, "at once", "at once"], "optB88-vdW": [11.5, 12.4, 12.9], "spread": [1.4, null, null]}}}, "other_reactions": [{"doubts": ["Its top is a structure with the whole precursor held where its way in between the inhibitors was hardest in the learned potential.", "Some of these results are doubtful; see the notes after them."], "notes_on_the_results": {"doubts": ["Its top is a constrained structure, and no saddle.", "At 250 °C its product mostly falls back.", "The search moved inhibitors by up to 3.3 Å across the face, and the energies include that. No barrier to those moves was calculated, so the layer may block more than this shows.", "Other bonds changed too, or an inhibitor was pushed up, and the energies include that."]}}]}, "SiOCH": "It wasn't calculated, since this layer isn't shown to stay at any of these temperatures, by any of the methods."}, "precursor_on_a_layer_with_one_molecule_missing": {"Cu(111)": {"note": "These take the layer as given, though r²SCAN+rVV10 doesn't show it to stay at 350 °C.", "not_searched": ["No further reaction was searched, since in the learned potential the precursor reacts freely with the face itself."], "whole_molecule": {"held_by": "bonding of its Al to an inhibitor's C", "shortest_distances_Å": {"its Al to an inhibitor's C": 2.51}, "height_of_its_Al_above_the_undisturbed_layer's_highest_heavy_atom_Å": 1.7, "bader_charge_of_the_bound_molecule_e": -0.01, "binding_energy_eV": {"r²SCAN+rVV10": -0.59, "rev-vdW-DF2": -0.51, "optB88-vdW": -0.66, "spread": "0.15 eV (25%)"}, "vibrations": "estimated", "desorption": {"log10_prefactor_per_second_at_250_C": 16.3, "log10_rate_constant_per_second": {"r²SCAN+rVV10": [10.1, 11.3, 12.1], "rev-vdW-DF2": [11.0, 12.1, 12.7], "optB88-vdW": [9.2, 10.6, 11.5], "spread": [1.8, 1.2]}}}, "fastest_reaction_by_r²SCAN+rVV10_at_250_C": {"equation": "AlHMe₂ → AlMe₂* + H*", "doubts": ["Some of these results are doubtful; see the notes after them."], "sort": "scission of its Al–H bond", "reaction_energy_eV": {"r²SCAN+rVV10": -1.31, "rev-vdW-DF2": -0.91, "optB88-vdW": -0.93, "spread": "0.40 eV (31%)"}, "vibrations": "from the clean face and estimated", "notes_on_the_results": {"doubts": ["No barrier was found on the path to its product. By r²SCAN+rVV10 at 250 °C its H could return within a second, so its rate holds only if that H is carried off.", "That nothing hinders its way from the gas is the learned potential's finding alone."]}}}, "SiOCH": "It wasn't calculated, since this layer isn't shown to stay at any of these temperatures, by any of the methods."}, "comparison": {"about": "These are calculated steps on ideal slabs, and no forecast of whether or where a film grows, even where the methods agree. A rule that we built on such steps called 22 of 50 published cases of selective deposition rightly (44%), where always saying “no selectivity” gets 25. What follows comes from the same states as the rates above. The precursor's uptake is how often an empty site gains it for at least a second. Where the bound molecule stays that long, every collision is assumed to count, less any that a calculated saddle before that state turns back. Otherwise it's the collisions times the chance of its likeliest reaction that leaves its central atom there. It has a range where a product can fall back or carry that atom off, or where the whole molecule, if it ignored its neighbours, would fill most sites but leaves within a second, as the further step that uses that state up takes a second or no time. Where r²SCAN+rVV10 has a by-product leave within that second, its calculated exit is the further step, and gives no range. By our own criterion the inhibitor stays where a lone molecule takes the layer's form within 100 s at 100 Pa, and then can't return to the gas within a second. A form that loses an H to a metal, or an acidic one to a bare metallic nitride's N or a metal's adsorbed O (whose hop to the metal is assumed), stays instead unless it's over 0.2 eV uphill in free energy, with that H adsorbed or gone as H₂ at 0.1 Pa, and always where we lack the H's energy. The layer is then taken to be complete, unless heat removes one of its molecules, or takes one over the top of a scission on a metal (other than a β hydrogen's), within a second, which may only thin it, and the precursor then has no rate. Nor has it where a form that wouldn't last crosses such a top, or loses one of two fragments other than H, sooner than it returns to the gas. Otherwise, where no form stays the surface is taken to be clean, though a few molecules may still break there, and where only another form does, whose layer wasn't calculated, the precursor has no rate. A layer is full by our own cut-off on what a further molecule gains, and a missing molecule's site is as it was before the inhibitor came. Further bonds, cross-links and reactions of a molecule's leftover ligands are left out, and only a few sorts of loss were searched. A form that has given off a by-product is assumed not to return, though on a hydroxylated oxide it might, by taking a neighbouring OH's proton.", "the_inhibitor's_fate": {"Cu(111)": {"note": "These leave out its decomposition, which has no calculated rate.", "r²SCAN+rVV10": ["stays but may not fill its layer", "stays only if its by-product can't return", "doesn't stay"], "rev-vdW-DF2": ["doesn't stay", "doesn't stay", "doesn't stay"], "optB88-vdW": ["doesn't stay", "doesn't stay", "doesn't stay"]}, "SiOCH": {"r²SCAN+rVV10": ["doesn't stay by the paths that were found", "doesn't stay by the paths that were found", "doesn't stay"], "rev-vdW-DF2": ["doesn't stay by the paths that were found", "doesn't stay by the paths that were found", "doesn't stay"], "optB88-vdW": ["doesn't stay by the paths that were found", "doesn't stay by the paths that were found", "doesn't stay"], "HSE06-D3(BJ)": ["doesn't stay by the paths that were found", "doesn't stay by the paths that were found", "doesn't stay"], "ωB97M-V": ["doesn't stay by the paths that were found", "doesn't stay by the paths that were found", "doesn't stay"]}}, "log10_of_the_precursor's_uptake_on_Cu(111)_over_that_on_SiOCH": {"without the inhibitor": {"r²SCAN+rVV10": [0.0, 0.0, 0.0], "rev-vdW-DF2": [0.0, 0.0, 0.3], "optB88-vdW": [0.0, 0.0, 0.0], "spread": [0.0, 0.0, 0.3]}}, "at_250_C": {"the inhibitor": "By r²SCAN+rVV10, on Cu(111) the inhibitor stays only if its by-product can't return, and on SiOCH it doesn't stay by the paths that were found. On Cu(111) the layer's form lasts only if the H that it loses is carried off. On Cu(111) the full layer's free energy is about 1.7 eV a cell above that of the clean face, with its by-product at 0.1 Pa, so it may not fill. On Cu(111) no rate is given for the layer's loss by heat or H₂. By rev-vdW-DF2 and optB88-vdW, on Cu(111) it doesn't stay.", "without the inhibitor": "By r²SCAN+rVV10, on Cu(111) the precursor is taken up by reacting (AlHMe₂ → AlMe₂* + H*), at about 10^4 s⁻¹. On Cu(111) DFT didn't search for a barrier on the way to that path's start, so the rate may be too high. On SiOCH the precursor is taken up by reacting (O–H* + AlHMe₂ → O–AlMe₂* + H₂), at about 10^4 s⁻¹. Its calculated uptake is within tenfold on the two by all 3 methods. It's over 1 s⁻¹ on both by all 3 methods."}}, "run_times": {"about": "Measured hours of all the calculations that this pair draws on, most of which other records share. A card is a GPU.", "programs": ["dft", "dft", "PET-MAD-S 1.6.0", "simple-dftd3 1.7"], "r²SCAN+rVV10": {"core_hours": 944.46}, "rev-vdW-DF2": {"core_hours": 189.47}, "optB88-vdW": {"core_hours": 215.41}, "HSE06-D3(BJ)": {"core_hours": 15.13, "card_hours": 0.08}, "ωB97M-V": {"core_hours": 43.6, "card_hours": 0.16}, "searches, and other runs": {"core_hours": 569.48, "card_hours": 0.23}}}